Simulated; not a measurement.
{"formula": "Sc3Sb2Te", "space_group": "Immm", "property": "phonon-limited electrical resistivity", "method": {"name": "Harmonic phonons and their coupling to the electrons by linear response in r²SCAN, without spin–orbit coupling, and then the Boltzmann equation, whose result our own script scales to the converged plasma energy", "program": "dft", "known_error": "In our tests it gave 0.35 to 1.6 times the measured resistivities of 37 compounds, and typically 0.85 times."}, "notes": ["The mesh of phonons stands for a supercell 12 Å wide. The electrons' smearing of 0.4 eV, with which the phonons were calculated, can hide a weak charge-density wave. For the sums over the Fermi surface, the phonons and their coupling were interpolated onto a much denser mesh.", "The resistivity that is given without an axis is the inverse of the conductivity's mean over directions, the mean free path is a mean too, and the plasma energy a root mean square.", "In our tests on 20 superconductors, λ in r²SCAN was typically 1.5 times the value inferred from experiment."], "caution": "Some of these results are doubtful; see the notes after them.", "structure": {"cell": {"a": 4.144, "b": 5.854, "c": 12.445}, "sites": [["Sc", "2a", 0, 0, 0], ["Sc", "4i", 0, 0, 0.3267], ["Sb", "4j", 0.5, 0, 0.1648], ["Te", "2d", 0.5, 0, 0.5]], "relaxed_in": "r²SCAN+rVV10", "starting_structure": "a calculated one from the Alexandria database"}, "values": {"resistivity_300K_microohm_cm": 21, "resistivity_by_axis_300K_microohm_cm": {"a": 21, "b": 20, "c": 22}, "resistivity_rise_300K_percent_per_K": 0.37, "resistivity_77K_microohm_cm": 2.9, "resistivity_of_8nm_wire_along_best_of_three_axes_300K_microohm_cm": 34, "current_weighted_mean_free_path_300K_nm": 11, "drude_lifetime_300K_fs": 17, "electronic_thermal_conductivity_by_wiedemann_franz_300K_W_per_m_K": 35, "plasma_energy_eV": 3.7, "plasma_energy_by_axis_eV": {"a": 3.6, "b": 3.8, "c": 3.6}, "root_mean_square_fermi_speed_1e6_m_per_s": 0.59, "states_of_both_spins_at_fermi_level_per_eV_per_atom": 0.37, "electron_phonon_coupling_lambda": 0.2, "transport_electron_phonon_coupling": 0.25, "phonon_energy_below_which_half_of_the_transport_coupling_lies_meV": 21, "phonon_energy_below_which_half_of_the_resistivity_at_77K_lies_meV": 20}, "ground_state": {"method": "r²SCAN+rVV10", "program": "dft", "energy_above_hull_meV_per_atom": 14, "magnetic_order": "none"}, "notes_on_the_results": {"notes": ["The values aren't for the structure given, but for the one to which it relaxes again in r²SCAN without dispersion forces, where its volume is 1.2% larger.", "In μΩ cm, the resistivity is 1207 times the transport coupling, λ_tr, over the square of the plasma energy in eV, times 0.95 for how fully 300 K excites the phonons, and times 0.99 for the rest: the current favours the states that scatter least, and the bands change within kT of the Fermi level. The rise with temperature and the value at 77 K are by Ziman's formula, which at 77 K lay 10 to 80% above the full Boltzmann equation in our tests.", "The wire is a square one along b, the best of three directions at right angles, whose walls scatter every electron diffusely. Wires in other directions may differ: in our two tests on cubic metals, they gave up to 7% more in NiAl, and about twice as much in ReO₃.", "The mean free path isn't scaled to the converged plasma energy, and its convergence with the mesh for the Fermi surface wasn't checked. With an eighth of the points on the mesh for the Fermi surface, the resistivity comes out 2% lower, and changes by up to 2% along single directions, and the wire's differs by 1%. The full mesh's density of states is within 3% of the converged one. The phonons' own mesh wasn't refined. The phonons were calculated directly at none of the wavevectors that would double the primitive cell, so an instability there could be missed.", "The remaining notes are on the crystal's structure and ground state.", "The crystal lies 14 meV per atom above another structure of this formula, one built by analogy with a form of Sc₃P₂Te, in space group P6_3/mmc."]}, "run_times": {"this_property": ["r²SCAN single point, 2 runs (6 atoms): 6 s (64 k-points) and 13 s (560 k-points) on 4 vCPUs (Intel Xeon).", "r²SCAN relaxation (6 atoms, 243 k-points, 5 steps): 18 s on 4 vCPUs (AMD EPYC 9R45).", "r²SCAN DFPT electron–phonon coupling with its ground state, Boltzmann resistivity and Eliashberg equations (6 atoms, 243 k-points, 9-point q-mesh, 4,608-point fine k- and q-mesh): 20 min on 60 vCPUs (AMD EPYC).", "Together these used 20 vCPU-hours."]}}